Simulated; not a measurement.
{"formula": "C10H10N6O", "space_group": "C2/c", "property": "electric field gradients and quadrupole couplings", "method": {"name": "r²SCAN+rVV10", "program": "dft", "known_error": "In our tests on 74 crystals, 83 quadrupole couplings of various elements lay typically 10% from the measured ones, and within 25% four times in five, though small ones can be far off."}, "notes": ["The gradients are for atoms at rest. Vzz is the tensor's principal value of largest size. A coupling is the size of eQVzz/h, for the isotope's tabulated quadrupole moment Q (Stone, IAEA, INDC(NDS)-0833, 2021). A site's number counts its element's sites in the structure's order.", "Our tests had no ²H, and no ¹⁴N in a molecule. Where water or a CH₃, NH₃ or NH₄ group turns, a measured coupling is an average, and can be far smaller.", "The remaining notes are on the crystal's structure and ground state.", "In a crystal of molecules, the gap in r²SCAN+rVV10 was typically 35 to 45% narrower than by G₀W₀ in our tests."], "caution": "Some of these results are doubtful; see the notes after them.", "structure": {"cell": {"a": 13.612, "b": 9.368, "c": 7.896, "beta": 100.22}, "sites": [["C", "8f", 0.0214, 0.1459, -0.0033], ["C", "8f", 0.0651, 0.1003, 0.4503], ["C", "8f", 0.0859, 0.045, 0.9478], ["C", "8f", 0.1871, 0.213, 0.8042], ["C", "8f", 0.2386, 0.4821, 0.0992], ["H", "8f", 0.0389, 0.2588, -0.0044], ["H", "8f", 0.0522, 0.4856, 0.2209], ["H", "8f", 0.1145, 0.1763, 0.4044], ["H", "8f", 0.13, 0.2941, 0.7758], ["H", "8f", 0.2243, 0.4168, 0.5345], ["O", "4e", 0, 0.5478, 0.25], ["N", "8f", 0.1737, 0.0904, 0.8905], ["N", "8f", 0.1765, 0.4097, 0.1748], ["N", "8f", 0.224, 0.2854, 0.2374]], "relaxed_in": "r²SCAN+rVV10", "starting_structure": "a measured one from the Crystallography Open Database"}, "values": {"sites": {"C1": {"Vzz_1e21_V_per_m2": 2.81, "asymmetry": 0.26}, "C2": {"Vzz_1e21_V_per_m2": 2.74, "asymmetry": 0.26}, "C3": {"Vzz_1e21_V_per_m2": -3.08, "asymmetry": 0.45}, "C4": {"Vzz_1e21_V_per_m2": -2.61, "asymmetry": 0.08}, "C5": {"Vzz_1e21_V_per_m2": -2.53, "asymmetry": 0.04}, "H1": {"Vzz_1e21_V_per_m2": 2.76, "asymmetry": 0.1, "isotope": "2H", "quadrupole_coupling_size_MHz": 0.19, "highest_NQR_line_MHz": 0.147}, "H2": {"Vzz_1e21_V_per_m2": 3.57, "asymmetry": 0.14, "isotope": "2H", "quadrupole_coupling_size_MHz": 0.247, "highest_NQR_line_MHz": 0.194}, "H3": {"Vzz_1e21_V_per_m2": 2.7, "asymmetry": 0.08, "isotope": "2H", "quadrupole_coupling_size_MHz": 0.187, "highest_NQR_line_MHz": 0.144}, "H4": {"Vzz_1e21_V_per_m2": 2.72, "asymmetry": 0.1, "isotope": "2H", "quadrupole_coupling_size_MHz": 0.188, "highest_NQR_line_MHz": 0.146}, "H5": {"Vzz_1e21_V_per_m2": 2.86, "asymmetry": 0.11, "isotope": "2H", "quadrupole_coupling_size_MHz": 0.198, "highest_NQR_line_MHz": 0.154}, "O": {"Vzz_1e21_V_per_m2": -13.8, "asymmetry": 0.81, "isotope": "17O", "quadrupole_coupling_size_MHz": 8.53, "highest_NQR_line_MHz": 2.33}, "N1": {"Vzz_1e21_V_per_m2": -4.74, "asymmetry": 0.16, "Vzz_axis": "at 87° to its shortest bond (to C)", "isotope": "14N", "quadrupole_coupling_size_MHz": 2.34, "highest_NQR_line_MHz": 1.85}, "N2": {"Vzz_1e21_V_per_m2": -8.52, "asymmetry": 0.54, "Vzz_axis": "at 40° to its shortest bond (to C)", "isotope": "14N", "quadrupole_coupling_size_MHz": 4.21, "highest_NQR_line_MHz": 3.73}, "N3": {"Vzz_1e21_V_per_m2": -9.04, "asymmetry": 0.49, "Vzz_axis": "at 40° to its shortest bond (to C)", "isotope": "14N", "quadrupole_coupling_size_MHz": 4.47, "highest_NQR_line_MHz": 3.9}}}, "ground_state": {"method": "r²SCAN+rVV10", "program": "dft", "energy_above_hull_meV_per_atom": 241, "magnetic_order": "none"}, "notes_on_the_results": {"notes": ["By Löwdin's projections, N1's p orbital along the axis of Vzz holds 1.45 electrons, and the two across it 1.20 each on average; N2's p orbital along the axis of Vzz holds 1.52 electrons, and the two across it 1.13 each on average; N3's p orbital along the axis of Vzz holds 1.54 electrons, and the two across it 1.12 each on average. These counts move charge from anions to cations, so they compare only between sites with like neighbours, and to about 0.03 electron. In our tests such counts followed large changes of a gradient, but not always those of about 10%.", "Where the asymmetry is near 1, Vzz's sign and axis say little.", "The remaining notes are on the crystal's structure and ground state.", "Its volume ends 7% smaller than in the measured structure from which it began. The calculation leaves out thermal and zero-point expansion."]}, "run_times": {"this_property": ["r²SCAN+rVV10 single point with electric field gradients (54 atoms, 80 k-points): 11 s on 16 vCPUs (AMD EPYC).", "r²SCAN+rVV10 single point (54 atoms, 80 k-points): 28 s on 16 vCPUs (Intel Xeon).", "Together these used 10 vCPU-minutes."]}}